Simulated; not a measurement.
{"formula": "ThMgSn", "space_group": "I4/mmm", "property": "plasma frequency and Fermi velocity", "method": {"name": "r²SCAN", "program": "The DFT code and BoltzTraP2 26.3.1", "known_error": "In our tests on 28 metals, its plasma frequencies missed the measured ones by 13% in the median and were mostly too high, most of all in the magnets Fe and FeSn, at 1.7 and 2.6 times the measured."}, "notes": ["BoltzTraP2 interpolated the bands from 157 irreducible k-points. The sums over the Fermi surface are at 300 K, without spin–orbit coupling. The plasma frequency is Drude's, unscreened. All electrons are taken to have one mean free path λ, which isn't calculated. Correlations that make electrons heavier are left out."], "structure": {"cell": {"a": 4.47, "c": 16.334}, "sites": [["Th", "4e", 0, 0, 0.1715], ["Mg", "4c", 0, 0.5, 0], ["Sn", "4e", 0, 0, 0.371]], "relaxed_in": "r²SCAN", "starting_structure": "a calculated one from the Alexandria database"}, "values": {"plasma_frequency_eV": 3.37, "rms_fermi_velocity_1e5_m_per_s": 5.66, "resistivity_times_mean_free_path_1e-16_ohm_m2": 25.1, "lowest_plasma_frequency_eV": 2.29, "highest_plasma_frequency_eV": 3.79, "resistivity_times_mean_free_path_along_best_axis_1e-16_ohm_m2": 19.8, "resistivity_times_mean_free_path_along_worst_axis_1e-16_ohm_m2": 54.4}, "ground_state": {"method": "r²SCAN", "program": "dft", "energy_above_hull_meV_per_atom": 0, "magnetic_order": "none"}, "notes_on_the_results": {"notes": ["The plasma frequency is 3.79 eV in the ab plane and 2.29 along c, with a root mean square of 3.37. On their own k-mesh, these sums have 0.37 states per eV and atom at the Fermi level.", "The resistivity times λ is 19.8 × 10⁻¹⁶ Ω m² in the ab plane and 54.4 along c, with a harmonic mean of 25.1."]}, "run_times": {"this_property": ["r²SCAN single point with band energies, 2 runs (6 atoms, 400 k-points): 23 s (bands at 60 k-points) and 27 s (bands at 157 k-points) on 4 vCPUs (Intel Xeon).", "r²SCAN single point with band energies (6 atoms, 400 k-points, bands at 320 k-points): 14 s on 16 vCPUs (Intel Xeon).", "BoltzTraP2, band interpolation and Boltzmann transport, 2 runs (6 atoms, 5 bands): 5 s (60 irreducible k-points) and 5 s (157 irreducible k-points) on 4 vCPUs (Intel Xeon).", "Together these used 7.7 vCPU-minutes."]}}